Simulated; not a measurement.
{"formula": "DyPdGa2", "space_group": "Cmcm", "property": "surface energy and work function", "of": {"face": "(1 1 0)", "termination": "Dy, with Pd at 0.45 Å beneath it as cut"}, "method": {"name": "r²SCAN on a slab", "program": "our DFT code", "known_error": "In our r²SCAN tests, work functions were 0.2 eV too low on average and up to 0.7 (37 faces of 16 crystals), and five elements' mean surface energies within 21% of measurement; compounds' are untested."}, "notes": ["The surface stress is rough: in our test on one face of a metal, it went from 0.8 to 1.9 N/m with the mesh and the thickness.", "The cut breaks 22.2 Dy–Ga (3.00 to 3.35 Å), 11.1 Dy–Pd (2.92 to 3.05 Å) and 11.1 Pd–Ga (2.65 Å) bonds per nm², for the two new faces together.", "The slab is bare and stoichiometric. A learned potential (PET-OMat) chose its cut and starting positions, from which r²SCAN relaxed it. A reconstruction may have been missed, and no other thickness was tried.", "The remaining notes are on the crystal's structure and ground state.", "Dy is calculated as trivalent, with its 4f electrons held in the core, so their moment and levels are left out. Its PAW file is pslibrary's, regenerated with an added f projector that was set by agreement with VASP."], "values": {"surface_energy_J_per_m2": 1.5, "work_function_eV": 3.0, "tensile_surface_stress_averaged_over_directions_N_per_m": 1.1, "outer_atoms_move_out_from_slab_middle_A": {"Dy": -0.25}}, "structure": {"cell": {"a": 4.407, "b": 10.066, "c": 6.561}, "sites": [["Dy", "4c", 0, 0.0895, 0.25], ["Pd", "4c", 0, 0.7996, 0.25], ["Ga", "8f", 0, 0.3731, 0.0545]], "relaxed_in": "r²SCAN", "starting_structure": "a calculated one from the Materials Project", "slab": {"atoms": 24, "thickness_A": 12.1, "surface_cell": {"a": 5.49, "b": 6.56, "gamma": 90.0}}}, "ground_state": {"method": "r²SCAN", "program": "our DFT code", "energy_above_hull_meV_per_atom": 0, "magnetic_order_without_4f_moments": "none"}, "run_times": {"this_property": ["The learned potential PET-OMat, first guess at the structure, which DFT may not use (8 atoms): 8 s on 4 vCPUs (AMD EPYC).", "The learned potential PET-OMat, screening and relaxations of candidate slabs, 3 runs (at most 112 atoms): from 36 s (1 face) to 4.5 min (13 faces) on 16 vCPUs (AMD EPYC), summing to 5.8 min.", "Our DFT code, r²SCAN relaxation in a fixed cell, 3 runs (cell with vacuum): from 24 s (16 atoms, 81 k-points, 5 steps) to 40 s (24 atoms, 54 k-points, 6 steps) on 16 vCPUs (AMD EPYC), summing to 97 s.", "Our DFT code, r²SCAN single point, 6 runs: from 14 s (8 atoms, 1,521 k-points) to 39 s (24 atoms, 90 k-points, cell with vacuum) on 16 vCPUs (AMD EPYC), summing to 2.3 min.", "Together these used 2.6 vCPU-hours.", "These runs were for 3 cuts of its faces together."]}}